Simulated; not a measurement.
{"formula": "Sr2RhPtIn4", "space_group": "Amm2", "property": "plasma frequency and Fermi velocity", "method": {"name": "r²SCAN", "program": "The DFT code and BoltzTraP2 26.3.1", "known_error": "In our tests on 28 metals, its plasma frequencies missed the measured ones by 13% in the median and were mostly too high, most of all in the magnets Fe and FeSn, at 1.7 and 2.6 times the measured."}, "notes": ["BoltzTraP2 interpolated the bands from 3258 irreducible k-points. The sums over the Fermi surface are at 300 K, without spin–orbit coupling. The plasma frequency is Drude's, unscreened. All electrons are taken to have one mean free path λ, which isn't calculated. Correlations that make electrons heavier are left out."], "values": {"plasma_frequency_eV": 4.27, "rms_fermi_velocity_1e5_m_per_s": 6.38, "resistivity_times_mean_free_path_1e-16_ohm_m2": 17.8, "lowest_plasma_frequency_eV": 3.45, "highest_plasma_frequency_eV": 4.83, "resistivity_times_mean_free_path_along_best_axis_1e-16_ohm_m2": 14.3, "resistivity_times_mean_free_path_along_worst_axis_1e-16_ohm_m2": 26.3}, "structure": {"cell": {"a": 7.958, "b": 4.478, "c": 10.948}, "sites": [["Sr", "2a", 0, 0, 0], ["Sr", "2b", 0.5, 0, 0.1178], ["Rh", "2a", 0, 0, 0.2755], ["Pt", "2b", 0.5, 0, 0.8381], ["In", "4c", 0.1922, 0, 0.714], ["In", "4c", 0.3013, 0, 0.4013]], "relaxed_in": "r²SCAN", "starting_structure": "a calculated one from the Open Quantum Materials Database"}, "ground_state": {"method": "r²SCAN", "program": "dft", "energy_above_hull_meV_per_atom": 0, "magnetic_order": "none"}, "notes_on_the_results": {"notes": ["The plasma frequency is 4.83 eV along a, 4.42 along b and 3.45 along c, with a root mean square of 4.27. On their own k-mesh, these sums have 0.42 states per eV and atom at the Fermi level.", "The resistivity times λ is 14.3 × 10⁻¹⁶ Ω m² along a, 16.5 along b and 26.3 along c, with a harmonic mean of 17.8."]}, "run_times": {"this_property": ["r²SCAN single point with band energies (8 atoms, 240 k-points, bands at 88 k-points): 48 s on 4 vCPUs (AMD EPYC).", "r²SCAN single point with band energies, 9 runs (8 atoms, 240 k-points): from 19 s (bands at 201 k-points) to 70 s (bands at 1,212 k-points) on 16 vCPUs (AMD EPYC), summing to 5.3 min.", "BoltzTraP2, band interpolation and Boltzmann transport, 4 runs (8 atoms, 5 bands): from 4 s (88 irreducible k-points) to 9 s (1,212 irreducible k-points) on 4 vCPUs (Intel Xeon), summing to 24 s.", "BoltzTraP2, band interpolation and Boltzmann transport (8 atoms, 5 bands, 3,258 irreducible k-points): 39 s on 32 vCPUs (AMD EPYC).", "Together these used 1.9 vCPU-hours."]}}